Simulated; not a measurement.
{"material": "HfO2 with Sr on 3.12% of the cation sites and compensating vacancies on 1.56% of the O sites, as a (111) film at -1% biaxial strain", "series": ["Fluorite oxides with 1 Sr on cation sites and 1 anion vacancy, in a cell of 32 formula units, as a (111) film at -1% strain: the host changes", "HfO2 with 1 Sr on cation sites and 1 anion vacancy, in a cell of 32 formula units, as a (111) film: the strain changes", "HfO2 with 1 X on cation sites and 1 anion vacancy, in a cell of 32 formula units, as a (111) film at -1% strain: the element X changes"], "method": "Plane-wave PAW DFT in our DFT code, with static nuclei, in a neutral periodic cell of 32 formula units, Hf31SrO63. Structures were searched with the learned potential PET-MAD, which also proposed the steps, and relaxed on r²SCAN+rVV10's forces at the k-point (¼, ¼, ¼). Values in r²SCAN, PBEsol and LDA are each relaxed again in that functional, on its own lattice, and HSE06's are single points on the r²SCAN+rVV10 structures. Energies, gaps and charges are taken on four k-points that include Γ, after a search for lower electronic states, which also tries spin in the main method, and in the others if the gap is narrow. A gap is between the last filled and the first empty level there, a defect's included. The smooth cutoff is centred at 570 eV, or 510 eV in HSE06. The film is a bulk cell with no surfaces, whose plane is held at this strain from the same composition's stress-free polar phase (positive is tensile). It can stretch and shear out of that plane. The polar phase's long axis is a, its polar and spacer layers alternate along b, and its polar axis is c. Space groups are those of the pure oxides. The starting state was tested for a plateau by relaxing its atoms further, towards 0.001 eV/Å, and then its cell if they moved, and any fall of over 0.5 meV per formula unit was kept. The reversed states and any minimum on a route weren't tested so. The cations are in one fixed quasi-random arrangement. Coordinations are Hoppe's effective ones, with their weighted bond lengths. The dopants' and vacancies' sites aren't searched again in the reversed state, so it can differ in energy. Uniform reversal is a climbing elastic band on which the rows of anions along c are held in step, as is the ions' net shift along a and b. The atoms are otherwise free. A barrier is its top over the starting state. That top wasn't tested for a second unstable direction, so a lower way may lie beside it. The polarisation is half the charge that a reversal moves along c, by Berry phases. Those phases, and the images' and the reversed state's energies, are at (¼, ¼, ¼). The steepest slope is the field along c at which the band's own path would run downhill throughout. Nothing is relaxed in a field, so it only estimates the intrinsic coercive field. Real films switch by nuclei and moving walls, at lower fields. The free path holds no atoms, and its barrier depends on the cell's size. It was searched with PET-MAD, on which its way between the saddles rests. The other methods have only the saddle that is highest in the main one.", "known_errors": ["The checks against measurements give mean differences, for r²SCAN+rVV10 unless another method is named. Our marks were set beforehand. A value's is in brackets, and changes between compositions or stresses have to be within 50% of their size, with 80% going the right way.", "The polarisation by the tetragonal route, against spontaneous ones inferred from Y-doped HfO2 films: 12% off on 3 values (mark 20%). This met our marks.", "That polarisation, against √3 times the remanent one of (111) HfO2 films with Ce, Y or Zr: 2.1 times as large on 5 values (mark 20%); the changes are 46% off; 2 of 2 go the right way. This missed our marks. A remanent value counts only the part of a film that is polar and switches.", "The steepest slope of a uniform reversal's energy against its polarisation, on the route where it's least, against the coercive fields along c of (111) HfO2 films with Ce, Y or Zr: 7.7 times as large on 5 values (mark 50%). This missed our marks. Films switch by nuclei and moving walls.", "Barriers have no measured values. Other dopants weren't checked, nor the effects of vacancies or strain.", "VASP's r²SCAN+rVV10 differs by 4% on 22 barriers (of 74 meV per formula unit on average).", "In undoped crystals, on 24 barriers (of 106 meV per formula unit on average), the differences from the RPA are 5% for r²SCAN+rVV10, 7% for r²SCAN, 5% for PBEsol, 9% for LDA and 12% for HSE06.", "The free path is searched twice, the second time harder, and the lower sound one is kept. ", "Our DFT code warns that the Berry phases' mesh is coarse, but 2×2×4 k-points changed 15 polarisations by 0.3% at most.", "Another quasi-random arrangement of the dopants changed 48 uniform barriers by 11% on average, and 37 meV per formula unit at most."], "starting_state": {"r²SCAN+rVV10": {"a_b_c_A": [5.221, 5.005, 5.049], "angles_deg": [89.3, 89.3, 89.3], "volume_per_cation_site_A3": 32.97, "by_element": {"Sr": {"coordination": 6.3, "bond_A": 2.427, "bader_charge_e": 1.59}, "Hf": {"coordination": 6.7, "bond_A": 2.122, "bader_charge_e": 2.72}, "O": {"coordination": 3.4, "bond_A": 2.123, "bader_charge_e": -1.36}}, "mean_anion_shifts_from_fluorite_A": {"tetragonal_along_a": 0.344, "polar_along_c": 0.288, "antipolar_along_c": 0.288}, "mean_stress_in_the_plane_GPa": -4.0}, "gap_eV": {"r²SCAN+rVV10": 4.17, "HSE06": 5.3}}, "uniform_reversal": {"by the tetragonal structure": {"motion": "The threefold oxygens go back through their fluorite sites, and the same layers end polar.", "barrier_meV_per_formula_unit": {"r²SCAN+rVV10": 69.9, "r²SCAN": 67.7, "PBEsol": 63.5, "LDA": 78.7, "HSE06": 59.1}, "polarisation_uC_per_cm2": {"r²SCAN+rVV10": 51.2, "r²SCAN": 49.6, "PBEsol": 51.5, "LDA": 53.8}, "steepest_slope_as_a_field_there_and_back_MV_per_cm": {"r²SCAN+rVV10": [20.3, 13.4], "r²SCAN": [19.9, 11.9], "PBEsol": [19.5, 12.8], "LDA": [21.9, 16.8]}, "reversed_state's_energy_meV_per_formula_unit": {"r²SCAN+rVV10": 36.7, "r²SCAN": 34.3, "PBEsol": 31.9, "LDA": 33.8}, "r²SCAN+rVV10": {"tetragonal_minimum": "a distorted one, in which only 22% of the Hf and Zr that could have eight bonds keep them", "polarisation_normal_to_the_film_uC_per_cm2": 30.2, "anions'_mean_travel_against_the_cations_A": 0.549, "effective_charge_of_an_anion_over_that_travel_e": -1.95, "images": {"charge_switched_uC_per_cm2": [0.0, 7.5, 16.3, 27.7, 36.8, 45.0, 51.7, 60.9, 70.8, 80.4, 89.1, 96.1, 102.5], "energy_meV_per_formula_unit": [0.0, 16.9, 52.0, 69.2, 62.0, 50.8, 43.3, 51.9, 64.8, 70.0, 64.6, 48.4, 36.7], "largest_force_left_eV_per_A": 0.07}}, "top": {"r²SCAN+rVV10": {"a_b_c_A": [5.2, 5.047, 5.074], "angles_deg": [88.5, 89.3, 89.1], "volume_per_cation_site_A3": 33.27, "by_element": {"Sr": {"coordination": 6.9, "bond_A": 2.437, "bader_charge_e": 1.59}, "Hf": {"coordination": 6.5, "bond_A": 2.118, "bader_charge_e": 2.73}, "O": {"coordination": 3.3, "bond_A": 2.122, "bader_charge_e": -1.37}}, "mean_anion_shifts_from_fluorite_A": {"tetragonal_along_a": 0.307, "polar_along_c": -0.136, "antipolar_along_c": -0.123}, "mean_stress_in_the_plane_GPa": -3.6}, "gap_eV": {"r²SCAN+rVV10": 4.55, "HSE06": 5.71}}}, "with the layers changing roles": {"motion": "The spacer layers turn polar as the polar ones turn into spacers. Halfway is the Pbcn structure, or the tetragonal one where the antipolar shift vanishes.", "barrier_meV_per_formula_unit": {"r²SCAN+rVV10": 77.5, "r²SCAN": 73.2, "PBEsol": 70.9, "LDA": 73.3, "HSE06": 66.2}, "polarisation_uC_per_cm2": {"r²SCAN+rVV10": 51.5, "r²SCAN": 49.3, "PBEsol": 51.4, "LDA": 54.1}, "steepest_slope_as_a_field_there_and_back_MV_per_cm": {"r²SCAN+rVV10": [15.4, 12.7], "r²SCAN": [14.2, 12.2], "PBEsol": [14.2, 11.7], "LDA": [14.8, 11.9]}, "reversed_state's_energy_meV_per_formula_unit": {"r²SCAN+rVV10": 28.3, "r²SCAN": 25.8, "PBEsol": 26.7, "LDA": 30.0}, "antipolar_shift_near_halfway_A": {"r²SCAN+rVV10": 0.03, "r²SCAN": 0.03, "PBEsol": 0.03, "LDA": 0.03}, "r²SCAN+rVV10": {"polarisation_normal_to_the_film_uC_per_cm2": 30.3, "anions'_mean_travel_against_the_cations_A": 0.552, "effective_charge_of_an_anion_over_that_travel_e": -1.95, "images": {"charge_switched_uC_per_cm2": [0.0, 1.4, 4.5, 9.7, 17.7, 26.0, 39.3, 50.7, 72.4, 83.1, 91.1, 97.4, 102.9], "energy_meV_per_formula_unit": [0.0, 0.5, 4.4, 17.3, 42.2, 61.2, 70.8, 69.0, 77.5, 67.6, 48.5, 33.7, 28.3], "largest_force_left_eV_per_A": 0.04}}, "top": {"r²SCAN+rVV10": {"a_b_c_A": [5.221, 5.045, 5.066], "angles_deg": [88.6, 89.1, 88.9], "volume_per_cation_site_A3": 33.34, "by_element": {"Sr": {"coordination": 6.6, "bond_A": 2.416, "bader_charge_e": 1.59}, "Hf": {"coordination": 6.3, "bond_A": 2.116, "bader_charge_e": 2.73}, "O": {"coordination": 3.2, "bond_A": 2.12, "bader_charge_e": -1.37}}, "mean_anion_shifts_from_fluorite_A": {"tetragonal_along_a": 0.294, "polar_along_c": -0.09, "antipolar_along_c": 0.1}, "mean_stress_in_the_plane_GPa": -2.7}, "gap_eV": {"r²SCAN+rVV10": 4.44, "HSE06": 5.57}}}, "across the cation planes": {"motion": "The threefold oxygens go on through a plane of cations, by the Pbcm structure. That moves charge the opposite way to the other two routes.", "barrier_meV_per_formula_unit": {"r²SCAN+rVV10": 156.2, "r²SCAN": 167.9, "PBEsol": 156.0, "LDA": 152.5, "HSE06": 179.4}, "polarisation_uC_per_cm2": {"r²SCAN+rVV10": 64.8, "r²SCAN": 66.0, "PBEsol": 64.8, "LDA": 64.4}, "steepest_slope_as_a_field_there_and_back_MV_per_cm": {"r²SCAN+rVV10": [18.9, 20.0], "r²SCAN": [19.4, 20.3], "PBEsol": [19.4, 20.4], "LDA": [20.0, 21.4]}, "reversed_state's_energy_meV_per_formula_unit": {"r²SCAN+rVV10": -0.7, "r²SCAN": -0.5, "PBEsol": -0.5, "LDA": -0.7}, "r²SCAN+rVV10": {"polarisation_normal_to_the_film_uC_per_cm2": 38.2, "anions'_mean_travel_against_the_cations_A": 0.665, "effective_charge_of_an_anion_over_that_travel_e": -2.04, "images": {"charge_switched_uC_per_cm2": [0.0, 7.3, 17.0, 30.0, 46.0, 66.4, 85.2, 101.3, 113.0, 122.3, 129.6], "energy_meV_per_formula_unit": [0.0, 9.1, 37.4, 87.7, 137.0, 156.0, 138.9, 89.0, 41.2, 8.8, -0.7], "largest_force_left_eV_per_A": 0.08}}, "top": {"r²SCAN+rVV10": {"a_b_c_A": [5.234, 4.959, 5.015], "angles_deg": [90.2, 89.5, 89.6], "volume_per_cation_site_A3": 32.54, "by_element": {"Sr": {"coordination": 6.1, "bond_A": 2.445, "bader_charge_e": 1.58}, "Hf": {"coordination": 6.2, "bond_A": 2.113, "bader_charge_e": 2.71}, "O": {"coordination": 3.1, "bond_A": 2.106, "bader_charge_e": -1.36}}, "mean_anion_shifts_from_fluorite_A": {"tetragonal_along_a": 0.364, "polar_along_c": 0.625, "antipolar_along_c": 0.623}, "mean_stress_in_the_plane_GPa": -1.3}, "gap_eV": {"r²SCAN+rVV10": 3.92, "HSE06": 5.0}}}}, "easiest_uniform_route": {"r²SCAN+rVV10": "by the tetragonal structure", "r²SCAN": "by the tetragonal structure", "PBEsol": "by the tetragonal structure", "LDA": "with the layers changing roles", "HSE06": "by the tetragonal structure"}, "lowest_free_path_found": {"search": "PET-MAD relaxed 14 paths, towards 3 reversed states. The one that was kept, by its r²SCAN+rVV10 top, began as the route across the cation planes, taken by single rows of oxygen. It has 6 high summits in PET-MAD, of which r²SCAN+rVV10 refined 1.", "barrier_meV_per_formula_unit": {"r²SCAN+rVV10": 38.9, "r²SCAN": 38.2, "PBEsol": 35.7, "LDA": 39.2, "HSE06": 36.6}, "PET-MAD": {"deepest_well_on_the_way_under_both_polar_states_meV_per_formula_unit": 16}, "r²SCAN+rVV10": {"barrier_eV_per_cell": 1.24, "barrier_over_the_lowest_uniform_one": 0.56, "rows_of_oxygen_at_the_top": {"under a fifth of the way": 4, "on their way": 4, "over four fifths of the way": 0}}, "top": {"r²SCAN+rVV10": {"a_b_c_A": [5.19, 5.031, 5.107], "angles_deg": [88.3, 89.0, 89.4], "volume_per_cation_site_A3": 33.31, "by_element": {"Sr": {"coordination": 6.2, "bond_A": 2.439, "bader_charge_e": 1.59}, "Hf": {"coordination": 6.5, "bond_A": 2.121, "bader_charge_e": 2.72}, "O": {"coordination": 3.3, "bond_A": 2.121, "bader_charge_e": -1.36}}, "mean_anion_shifts_from_fluorite_A": {"tetragonal_along_a": 0.327, "polar_along_c": 0.42, "antipolar_along_c": 0.424}, "mean_stress_in_the_plane_GPa": -1.2}, "gap_eV": {"r²SCAN+rVV10": 4.3, "HSE06": 5.42}}}, "changes": {"from": "HfO2 with Sr on 3.12% of the cation sites and compensating vacancies on 1.56% of the O sites, as a (111) film at 0% biaxial strain", "the barrier to uniform reversal by the tetragonal structure, in meV per formula unit": {"r²SCAN+rVV10": 2.3, "r²SCAN": 0.9, "PBEsol": 0.9, "LDA": 14.0, "HSE06": -4.6, "methods_agree_on_the_sign": "no"}, "the barrier to uniform reversal with the layers changing roles, in meV per formula unit": "Not compared, as the two cases' bands pass by different structures halfway.", "the barrier to uniform reversal across the cation planes, in meV per formula unit": {"r²SCAN+rVV10": -5.5, "r²SCAN": -5.1, "PBEsol": -5.8, "LDA": -6.4, "HSE06": -8.1, "methods_agree_on_the_sign": "yes"}, "the barrier on the lowest free path found, in meV per formula unit": {"r²SCAN+rVV10": -11.9, "r²SCAN": -11.5, "PBEsol": -11.0, "LDA": -11.5, "HSE06": -11.4, "methods_agree_on_the_sign": "yes"}, "the polarisation that reverses by the tetragonal structure, in μC/cm²": {"r²SCAN+rVV10": 1.9, "r²SCAN": 2.0, "PBEsol": 1.8, "LDA": 1.8, "methods_agree_on_the_sign": "yes"}, "the polarisation that reverses across the cation planes, in μC/cm²": {"r²SCAN+rVV10": -1.1, "r²SCAN": -1.1, "PBEsol": -0.9, "LDA": -1.0, "methods_agree_on_the_sign": "yes"}}, "r²SCAN+rVV10_structure_at_the_top_by_the_tetragonal_structure": {"cell_A": [[10.398, 0.15, 0.115], [0.017, 10.094, 0.115], [0.017, 0.15, 10.147]], "fractional_positions": {"Sr": "0.9783 0.9907 0.0159", "Hf": "0.9919 0.0093 0.5378; 0.0097 0.2343 0.2731; 0.0188 0.2492 0.7784; 0.9912 0.5081 0.0249; 0.9867 0.5027 0.5192; 0.9936 0.7538 0.2845; 0.0255 0.7332 0.7600; 0.2559 0.0022 0.2782; 0.2680 0.0111 0.7852; 0.2342 0.2430 0.0282; 0.2409 0.2456 0.5234; 0.2555 0.5048 0.2766; 0.2709 0.5099 0.7804; 0.2340 0.7420 0.0329; 0.2513 0.7558 0.5223; 0.4897 0.0071 0.0319; 0.4956 0.0027 0.5260; 0.4997 0.2420 0.2742; 0.5068 0.2517 0.7769; 0.4906 0.5100 0.0321; 0.4890 0.4948 0.5168; 0.5069 0.7427 0.2853; 0.5062 0.7429 0.7720; 0.7576 0.0129 0.2865; 0.7552 0.0287 0.7696; 0.7364 0.2441 0.0304; 0.7425 0.2603 0.5252; 0.7640 0.5015 0.2764; 0.7682 0.5137 0.7845; 0.7437 0.7434 0.0455; 0.7495 0.7591 0.5359", "O": "0.1402 0.1134 0.1587; 0.1071 0.1076 0.4039; 0.1471 0.1101 0.6504; 0.1228 0.1220 0.8952; 0.0671 0.3395 0.1015; 0.1659 0.3448 0.3542; 0.0773 0.3468 0.6029; 0.1785 0.3551 0.8583; 0.1424 0.5890 0.1352; 0.1013 0.6080 0.3891; 0.1499 0.6149 0.6444; 0.1187 0.6120 0.8933; 0.0875 0.8301 0.1308; 0.1603 0.8522 0.3686; 0.0964 0.8554 0.6145; 0.1567 0.8600 0.8688; 0.3863 0.1393 0.1490; 0.3565 0.1285 0.3983; 0.3958 0.1376 0.6476; 0.3636 0.1446 0.9000; 0.3295 0.3975 0.1157; 0.4071 0.3866 0.3737; 0.3290 0.3939 0.6203; 0.4279 0.4088 0.8702; 0.3871 0.6406 0.1562; 0.3536 0.6284 0.4016; 0.4034 0.6318 0.6498; 0.3629 0.6459 0.9016; 0.3287 0.9000 0.1181; 0.4039 0.8827 0.3889; 0.3468 0.8870 0.6352; 0.4355 0.9035 0.8717; 0.6328 0.1050 0.1477; 0.6067 0.1263 0.3975; 0.6400 0.1316 0.6415; 0.6080 0.1221 0.8965; 0.5807 0.3548 0.1295; 0.6511 0.3768 0.3868; 0.5859 0.3721 0.6359; 0.6702 0.3721 0.8823; 0.6329 0.6103 0.1693; 0.6027 0.6345 0.4249; 0.6569 0.6397 0.6711; 0.6120 0.6405 0.9172; 0.5787 0.8501 0.1227; 0.6499 0.8758 0.3926; 0.6044 0.8822 0.6498; 0.7536 0.8954 0.9148; 0.8707 0.1478 0.1586; 0.8581 0.1363 0.4057; 0.8928 0.1452 0.6481; 0.8569 0.1586 0.8854; 0.8223 0.4082 0.1040; 0.9130 0.3891 0.3651; 0.8255 0.4093 0.6154; 0.9344 0.4160 0.8510; 0.8924 0.6297 0.1578; 0.8472 0.6341 0.4046; 0.9021 0.6376 0.6456; 0.8698 0.6553 0.9036; 0.8336 0.8693 0.1711; 0.9025 0.8867 0.4075; 0.8580 0.8902 0.6626"}}, "run_times": ["tighter r²SCAN+rVV10 relaxations of the phases in our DFT code, 5 runs (95 atoms): 71 to 123 s each on 8 vCPUs (AMD EPYC, Intel Xeon).", "one route's r²SCAN+rVV10 relaxations and elastic bands in our DFT code, with starts and steps from PET-MAD, 4 runs (95 atoms): 836 to 2,336 s each on 8 vCPUs (Intel Xeon).", "a search for paths with PET-MAD, and its r²SCAN+rVV10 saddles in our DFT code, 2 runs (95 atoms): 2,348 to 2,762 s each on 16 vCPUs (Intel Xeon).", "r²SCAN+rVV10 single points in our DFT code, with a search for lower electronic states and Bader charges (95 atoms): 2,918 s on 8 vCPUs (AMD EPYC).", "the phases, bands and saddle relaxed again in r²SCAN, in our DFT code, with steps from PET-MAD (95 atoms): 2,259 s on 8 vCPUs (AMD EPYC).", "tighter r²SCAN relaxations of the phases in our DFT code (95 atoms): 347 s on 8 vCPUs (AMD EPYC).", "r²SCAN single points in our DFT code, with a search for lower electronic states (95 atoms): 903 s on 8 vCPUs (AMD EPYC).", "the phases, bands and saddle relaxed again in PBEsol, in our DFT code, with steps from PET-MAD (95 atoms): 1,351 s on 8 vCPUs (AMD EPYC).", "tighter PBEsol relaxations of the phases in our DFT code (95 atoms): 221 s on 8 vCPUs (AMD EPYC).", "PBEsol single points in our DFT code, with a search for lower electronic states (95 atoms): 330 s on 8 vCPUs (Intel Xeon).", "the phases, bands and saddle relaxed again in LDA, in our DFT code, with steps from PET-MAD (95 atoms): 2,386 s on 8 vCPUs (AMD EPYC).", "tighter LDA relaxations of the phases in our DFT code (95 atoms): 202 s on 8 vCPUs (AMD EPYC).", "LDA single points in our DFT code, with a search for lower electronic states (95 atoms): 165 s on 8 vCPUs (AMD EPYC).", "HSE06 single points in our DFT code, with a search for lower electronic states (95 atoms): 3,812 s on 16 vCPUs (Intel Xeon).", "r²SCAN+rVV10 single points in our DFT code, with a search for lower electronic states and Berry phases (95 atoms): 3,873 s on 8 vCPUs (Intel Xeon).", "r²SCAN single points in our DFT code, with a search for lower electronic states and Berry phases (95 atoms): 4,262 s on 8 vCPUs (Intel Xeon).", "PBEsol single points in our DFT code, with a search for lower electronic states and Berry phases (95 atoms): 812 s on 8 vCPUs (AMD EPYC).", "LDA single points in our DFT code, with a search for lower electronic states and Berry phases (95 atoms): 638 s on 8 vCPUs (AMD EPYC)."]}